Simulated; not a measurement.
{"formula": "Pd8SiSb2", "space_group": "C2/m", "property": "Mössbauer parameters", "of": {"nucleus": "121Sb"}, "method": {"name": "r²SCAN", "program": "dft", "known_error": "In our tests its isomer shifts missed 16 measured ones by 0.5 mm/s on average, and its quadrupole couplings missed 83 measured ones of various elements, three of them Sb's, by 10% in the median."}, "notes": ["The parameters are for atoms at rest. Velocities are for the γ ray of 37.13 keV. The coupling is eQVzz, for the ground level's tabulated quadrupole moment Q of −543 mb (Stone, IAEA, INDC(NDS)-0833, 2021).", "The isomer shift is against InSb, from the density at the nucleus by a straight line that is fitted to the measured shifts of 16 sites. In our tests that line put InSb itself at +0.47 mm/s, and not at zero. How well it ranks similar crystals hasn't been tested.", "Spin–orbit coupling is left out, which can move the gradients at and beside Sb. In our tests it moved some heavy elements' by next to nothing, and Bi's in Bi₂Se₃ by over half.", "Where the asymmetry is near 1, the signs and Vzz's axis say little."], "values": {"sites": {"Sb": {"isomer_shift_mm_per_s": 1.72, "quadrupole_coupling_mm_per_s": 1.18, "Vzz_1e21_V_per_m2": -2.69, "asymmetry": 0.9, "Vzz_axis": "along b"}}}, "structure": {"cell": {"a": 14.626, "b": 4.33, "c": 5.986, "beta": 110.68}, "sites": [["Pd", "4i", 0.0976, 0, 0.4165], ["Pd", "4i", 0.1532, 0, 0.9394], ["Pd", "4i", 0.3062, 0, 0.7382], ["Pd", "4i", 0.482, 0, 0.2093], ["Si", "2a", 0, 0, 0], ["Sb", "4i", 0.3228, 0, 0.3164]], "relaxed_in": "r²SCAN", "starting_structure": "a calculated one from the Alexandria database"}, "ground_state": {"method": "r²SCAN", "program": "dft", "energy_above_hull_meV_per_atom": 38, "magnetic_order": "none"}, "notes_on_the_results": {"notes": ["By Löwdin's projections, Sb's valence shell holds 1.54 s and 3.33 p electrons, of which the p orbital along the axis of Vzz holds 1.13 electrons, and the two across it 1.10 each on average. These counts move charge from anions to cations, so they compare only between sites with like neighbours, and to about 0.03 electron. In our tests an imbalance of under 0.2 electron followed the gradient poorly. In a few test crystals an s electron was worth about −19 mm/s of shift, and a p electron +1."]}, "run_times": {"this_property": ["r²SCAN single point with electric field gradients, 2 runs (11 atoms): 19 s (540 k-points) and 26 s (1,125 k-points) on 16 vCPUs (AMD EPYC).", "r²SCAN single point (11 atoms, 540 k-points): 23 s on 16 vCPUs (AMD EPYC).", "Together these used 18 vCPU-minutes."]}}